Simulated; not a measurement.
{"formula": "Ba2NiTeO6", "space_group": "R-3m", "property": "altermagnetism and spin splitting", "method": {"name": "r²SCAN+U (U = 2.4 eV on Ni)", "program": "dft", "known_error": "Its classing of a given order agreed with a second analysis for all 137 antiferromagnets in our tests, so it is as sure as the calculated order and structure."}, "notes": ["The values leave out spin–orbit coupling.", "The remaining notes are on the crystal's structure and ground state.", "In our tests on oxides of divalent Mn or Ni, the gap in r²SCAN with a U was mostly too narrow, by up to 1.8 eV.", "r²SCAN+U can choose the wrong magnetic order, or give one to a crystal that really has none."], "values": {"is_altermagnet": false, "largest_spin_moment_within_a_sphere_μB": 1.68}, "structure": {"cell": {"a": 5.815, "c": 28.67}, "sites": [["Ba", "6c", 0, 0, 0.1261], ["Ba", "6c", 0, 0, 0.2841], ["Ni", "6c", 0, 0, 0.4062], ["Te", "3a", 0, 0, 0], ["Te", "3b", 0, 0, 0.5], ["O", "18h", 0.1523, 0.8477, 0.4591], ["O", "18h", 0.1557, 0.8443, 0.0391]], "relaxed_in": "r²SCAN+U (U = 2.4 eV on Ni)", "starting_structure": "a measured one from the Crystallography Open Database"}, "ground_state": {"method": "r²SCAN+U", "program": "dft", "energy_above_hull_meV_per_atom": 0, "magnetic_order": "antiferromagnetic"}, "notes_on_the_results": {"notes": ["In the calculated order, spins are opposed in 2/3 of the Ni–Ni pairs at 5.36 Å and in all at 5.38 Å. The real crystal's pattern can be another.", "It isn't an altermagnet, since a translation takes one spin's atoms to the other's, which makes the two spins' bands the same at every k-point. None of the orders that were searched is one."]}}